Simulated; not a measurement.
{"formula": "HfCl4", "space_group": "P2/c", "property": "infrared spectrum", "method": {"name": "r²SCAN+rVV10, from the harmonic vibrations at Γ and the Born charges, with the response to a field in r²SCAN", "program": "dft", "known_error": "In our tests of r²SCAN on 200 measured infrared and Raman lines of 41 crystals, half of the frequencies were within 1.6% and nine in ten within 7%, soft ones worst, but no intensity was compared with a measurement."}, "notes": ["By symmetry, the optical modes are 7Ag + 8Bg, seen in Raman spectra alone; and 6Au + 6Bu, seen in infrared spectra alone.", "Only a few kinds of bond are examined in naming a mode's motion, so it may also stretch others.", "The lines are at their harmonic, transverse frequencies. Stability away from Γ wasn't calculated. Intensities are areas, averaged over directions and for a mole of the formula as it's written. A relative one has the largest as 100, and is null where symmetry forbids the line. Brackets give the direction of the field that is absorbed. Only the main shares of the kinetic energy are given.", "The values leave out spin–orbit coupling.", "The remaining notes are on the crystal's structure and ground state.", "The gap of a halide in r²SCAN+rVV10 is typically 25 to 35% too narrow, by our tests."], "caution": "Some of these results are doubtful; see the notes after them.", "values": {"infrared_active_lines": 12, "strongest_line_cm-1": 266, "its_intensity_km_per_mol": 184, "total_intensity_km_per_mol": 771, "highest_polar_longitudinal_frequency_cm-1": 399, "lines": [{"frequency_cm-1": 43, "symmetry": "Bg", "relative_intensity": null, "raman_active": true, "kinetic_energy": "Cl 58%, Hf 42%"}, {"frequency_cm-1": 57, "symmetry": "Bu (⊥ b)", "relative_intensity": 3, "raman_active": false, "kinetic_energy": "Cl 98%"}, {"frequency_cm-1": 74, "symmetry": "Bg", "relative_intensity": null, "raman_active": true, "kinetic_energy": "Cl 56%, Hf 44%"}, {"frequency_cm-1": 83, "symmetry": "Ag", "relative_intensity": null, "raman_active": true, "kinetic_energy": "Cl 66%, Hf 34%"}, {"frequency_cm-1": 88, "symmetry": "Ag", "relative_intensity": null, "raman_active": true, "kinetic_energy": "Cl 70%, Hf 30%"}, {"frequency_cm-1": 92, "symmetry": "Au (∥ b)", "relative_intensity": 0, "raman_active": false, "kinetic_energy": "Cl 100%"}, {"frequency_cm-1": 93, "symmetry": "Bg", "relative_intensity": null, "raman_active": true, "kinetic_energy": "Cl 66%, Hf 34%"}, {"frequency_cm-1": 98, "symmetry": "Bu (⊥ b)", "relative_intensity": 19, "raman_active": false, "kinetic_energy": "Cl 82%, Hf 18%"}, {"frequency_cm-1": 111, "symmetry": "Bg", "relative_intensity": null, "raman_active": true, "kinetic_energy": "Cl 94%"}, {"frequency_cm-1": 119, "symmetry": "Bu (⊥ b)", "relative_intensity": 30, "raman_active": false, "kinetic_energy": "Cl 77%, Hf 23%"}, {"frequency_cm-1": 126, "symmetry": "Ag", "relative_intensity": null, "raman_active": true, "kinetic_energy": "Cl 81%, Hf 19%"}, {"frequency_cm-1": 128, "symmetry": "Bg", "relative_intensity": null, "raman_active": true, "kinetic_energy": "Cl 56%, Hf 44%"}, {"frequency_cm-1": 129, "symmetry": "Au (∥ b)", "relative_intensity": 9, "raman_active": false, "kinetic_energy": "Cl 83%, Hf 17%"}, {"frequency_cm-1": 148, "symmetry": "Ag", "relative_intensity": null, "raman_active": true, "kinetic_energy": "Cl 99%"}, {"frequency_cm-1": 161, "symmetry": "Au (∥ b)", "relative_intensity": 1, "raman_active": false, "kinetic_energy": "Cl 98%"}, {"frequency_cm-1": 198, "symmetry": "Bu (⊥ b)", "relative_intensity": 38, "raman_active": false, "kinetic_energy": "Cl 97%", "motion": "stretches Hf–Cl"}, {"frequency_cm-1": 215, "symmetry": "Bg", "relative_intensity": null, "raman_active": true, "kinetic_energy": "Cl 100%", "motion": "stretches Hf–Cl"}, {"frequency_cm-1": 223, "symmetry": "Au (∥ b)", "relative_intensity": 26, "raman_active": false, "kinetic_energy": "Cl 89%", "motion": "stretches Hf–Cl"}, {"frequency_cm-1": 230, "symmetry": "Ag", "relative_intensity": null, "raman_active": true, "kinetic_energy": "Cl 99%", "motion": "stretches Hf–Cl"}, {"frequency_cm-1": 266, "symmetry": "Bu (⊥ b)", "relative_intensity": 100, "raman_active": false, "kinetic_energy": "Cl 76%, Hf 24%", "motion": "stretches Hf–Cl"}, {"frequency_cm-1": 289, "symmetry": "Ag", "relative_intensity": null, "raman_active": true, "kinetic_energy": "Cl 96%", "motion": "stretches Hf–Cl"}, {"frequency_cm-1": 290, "symmetry": "Au (∥ b)", "relative_intensity": 48, "raman_active": false, "kinetic_energy": "Cl 94%", "motion": "stretches Hf–Cl"}, {"frequency_cm-1": 297, "symmetry": "Bg", "relative_intensity": null, "raman_active": true, "kinetic_energy": "Cl 88%", "motion": "stretches Hf–Cl"}, {"frequency_cm-1": 370, "symmetry": "Bg", "relative_intensity": null, "raman_active": true, "kinetic_energy": "Cl 82%, Hf 18%", "motion": "stretches Hf–Cl"}, {"frequency_cm-1": 371, "symmetry": "Bu (⊥ b)", "relative_intensity": 94, "raman_active": false, "kinetic_energy": "Cl 81%, Hf 19%", "motion": "stretches Hf–Cl"}, {"frequency_cm-1": 377, "symmetry": "Au (∥ b)", "relative_intensity": 50, "raman_active": false, "kinetic_energy": "Cl 93%", "motion": "stretches Hf–Cl"}, {"frequency_cm-1": 391, "symmetry": "Ag", "relative_intensity": null, "raman_active": true, "kinetic_energy": "Cl 88%", "motion": "stretches Hf–Cl"}]}, "structure": {"cell": {"a": 6.282, "b": 7.313, "c": 6.172, "beta": 108.92}, "sites": [["Hf", "2e", 0, 0.1646, 0.25], ["Cl", "4g", 0.2292, 0.1094, 0.9966], ["Cl", "4g", 0.2557, 0.3661, 0.4829]], "relaxed_in": "r²SCAN+rVV10", "starting_structure": "a measured one from the Crystallography Open Database"}, "ground_state": {"method": "r²SCAN+rVV10", "program": "dft", "energy_above_hull_meV_per_atom": 0, "magnetic_order": "none"}, "notes_on_the_results": {"notes": ["The second strongest line, at 371 cm⁻¹, is 94% as strong as the strongest, so a small error could make them change places.", "The Born charges, as means over directions and each element's atoms, are 4.01 for Hf and −1.00 for Cl. A line's dipole needn't follow from the mean Born charges, since their principal values run from 3.30 to 4.80 for Hf and from −2.01 to −0.34 for Cl."]}, "run_times": {"this_property": ["r²SCAN+rVV10 finite-difference Γ-point phonons with their ground state (10 atoms, 40 k-points): 43 s on 16 vCPUs (AMD EPYC).", "r²SCAN DFPT permittivity and Born charges with their ground state (10 atoms, 40 k-points, further k-points of its own for the field's response): 9 s on 16 vCPUs (AMD EPYC).", "Together these used 14 vCPU-minutes."]}}